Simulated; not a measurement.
{"formula": "ScCuZnIn", "space_group": "F-43m", "property": "relaxed structure and formation energy", "method": {"name": "r²SCAN", "program": "dft", "known_error": "On alloys and other crystals with few anions or none in our tests, it missed measured formation enthalpies by 0.05 eV per atom and volumes by 1.5% on average. Its competing phases and elements may have used any of our builds. Put on one zero, their energies agreed within 0.13 meV per atom in nine of ten, but about one magnetic run in fifty ended in another state."}, "notes": ["A learned potential took the relaxation's first steps, and DFT finished it. No distortion of lower symmetry was looked for, except any that an order of spins or orbitals brings, so the crystal may be unstable against one.", "The hull is built from a list of measured and predicted phases of these elements, in the same method. Most of those were relaxed by a learned potential and then loosely by DFT, which in a few left the potential's cell as it was.", "In our tests the cohesive energies of 22 transition metals missed by 0.4 eV per atom on average, and a compound carries its elements' errors in proportion.", "The states at the Fermi level are averaged over about 0.1 eV.", "Our list of phases has no other structure of this formula, so none was compared."], "structure": {"cell": {"a": 6.463}, "sites": [["Sc", "4a", 0, 0, 0], ["Cu", "4c", 0.25, 0.25, 0.25], ["Zn", "4d", 0.75, 0.75, 0.75], ["In", "4b", 0.5, 0.5, 0.5]], "relaxed_in": "r²SCAN", "before_relaxation": {"source": "a calculated one from the Open Quantum Materials Database", "space_group": "F-43m", "cell": {"a": 6.504}, "sites": [["Sc", "4a", 0, 0, 0], ["Cu", "4c", 0.25, 0.25, 0.25], ["Zn", "4d", 0.75, 0.75, 0.75], ["In", "4b", 0.5, 0.5, 0.5]]}}, "values": {"formation_energy_eV_per_atom": -0.325, "energy_above_hull_meV_per_atom": 65, "cohesive_energy_eV_per_atom": 3.27, "band_gap_eV": 0.0, "states_at_fermi_level_per_eV_per_atom": 0.29, "unenhanced_sommerfeld_coefficient_mJ_per_K2_per_mol_of_atoms": 0.69, "density_g_per_cm3": 7.1, "volume_Å3_per_atom": 16.87, "magnetic_order": "none", "dimensions_of_bonding": 3, "is_polar": false, "nearest_neighbours_Å": {"Cu–In": 2.8, "Sc–Cu": 2.8, "Sc–Zn": 2.8}, "neighbours": {"Sc": "4 Cu at 2.80 Å, 4 Zn at 2.80 Å and 6 In at 3.23 Å", "Cu": "4 Sc at 2.80 Å, 4 In at 2.80 Å and 6 Zn at 3.23 Å", "Zn": "4 Sc at 2.80 Å, 4 In at 2.80 Å and 6 Cu at 3.23 Å", "In": "4 Cu at 2.80 Å, 4 Zn at 2.80 Å and 6 Sc at 3.23 Å"}, "lowest_mixture_of_other_formulas": [{"formula": "ScZnIn", "space_group": "P6_3mc", "share_of_atoms": 0.588, "formation_energy_eV_per_atom": -0.479, "structure_is_from": "OQMD"}, {"formula": "ScCu4In", "space_group": "F-43m", "share_of_atoms": 0.324, "formation_energy_eV_per_atom": -0.3, "structure_is_from": "the Materials Project"}, {"formula": "Cu5Zn8", "space_group": "I-43m", "share_of_atoms": 0.088, "formation_energy_eV_per_atom": -0.126, "structure_is_from": "the Materials Project"}], "energy_above_that_mixture_meV_per_atom": 65}, "notes_on_the_results": {"notes": ["The formation energy is relative to hcp Sc (ferromagnetic in r²SCAN, unlike the real metal; the moments lower that metal by about 40 meV per Sc atom), fcc Cu, hcp Zn and tetragonal In.", "No lower state came from starting with parallel spins."]}, "run_times": {"relaxation_and_ground_state": ["The learned potential PET-MAD, first guess at the structure, which DFT may not use (4 atoms): 11 s on 4 vCPUs (AMD EPYC).", "r²SCAN single point, 4 runs (4 atoms): from 6 s (5×5×5 k-mesh, spin-polarised) to 7 s (8×8×8 k-mesh, spin-polarised, light settings) on 4 vCPUs (AMD EPYC), summing to 25 s.", "r²SCAN relaxation, 2 runs (4 atoms, 4 steps): 6 s (8×8×8 k-mesh) and 20 s (15×15×15 k-mesh) on 4 vCPUs (AMD EPYC).", "r²SCAN single point with band energies (4 atoms, 9×9×9 k-mesh, bands at 132 k-points): 8 s on 4 vCPUs (AMD EPYC).", "Together these used 4.7 vCPU-minutes."]}}